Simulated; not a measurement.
{"formula": "C10H12CdN10O12", "space_group": "P-1", "property": "Bader charges", "method": {"name": "r²SCAN+rVV10, with Bader's analysis of the density", "program": "our DFT code", "known_error": "In our tests on over 100 crystals, our DFT code's and VASP's mean charges of an element differed by 0.01 e in the median, and by about 0.3 e at most, in perchlorates, where our DFT code's match a calculation with all the electrons."}, "notes": ["Sites are numbered by element in the order of the structure's list, and are given only where an element's atoms differ by 0.05 e or more.", "A Bader charge is not an oxidation state: in a salt it's usually smaller, and in an alloy it also counts how the atoms share the space.", "Our own script averages the atoms' charges, and gives any maximum of the density on a bond between two like atoms of a non-metal or metalloid to those atoms.", "The remaining notes are on the crystal's structure and ground state.", "In a crystal of molecules, the gap in r²SCAN+rVV10 was typically 35 to 45% narrower than by G₀W₀ in our tests."], "values": {"mean_charges_e": {"Cd": 1.44, "C": 1.01, "O": -0.91, "N": -0.69, "H": 0.52}, "charges_of_unlike_sites_e": {"C1": 0.5, "C2": 1.08, "C3": 0.02, "C4": 2.01, "C5": 1.47, "O1": -0.55, "O2": -0.64, "O3": -0.53, "O4": -1.25, "O5": -1.25, "O6": -1.25, "N1": 0.89, "N2": -0.78, "N3": -0.88, "N4": -1.35, "N5": -1.31, "H1": 0.55, "H2": 0.21, "H3": 0.53, "H4": 0.65, "H5": 0.64, "H6": 0.53}, "mean_basin_volumes_Å3": {"Cd": 14.6, "C": 7.0, "O": 16.0, "N": 11.5, "H": 2.5}}, "structure": {"cell": {"a": 6.857, "b": 8.019, "c": 8.865, "alpha": 110.33, "beta": 100.64, "gamma": 104.48}, "sites": [["Cd", "1a", 0, 0, 0], ["C", "2i", 0.2271, 0.9386, 0.5467], ["C", "2i", 0.2312, 0.1869, 0.7624], ["C", "2i", 0.2838, 0.1345, 0.6105], ["C", "2i", 0.3407, 0.5113, 0.8114], ["C", "2i", 0.3719, 0.2764, 0.5558], ["O", "2i", 0.0648, 0.4746, 0.3564], ["O", "2i", 0.1616, 0.3202, 0.1439], ["O", "2i", 0.1939, 0.612, 0.2069], ["O", "2i", 0.2681, 0.9376, 0.1303], ["O", "2i", 0.3715, 0.6787, 0.8944], ["O", "2i", 0.4324, 0.2515, 0.4287], ["N", "2i", 0.1378, 0.4706, 0.2369], ["N", "2i", 0.1501, 0.037, 0.7923], ["N", "2i", 0.1503, 0.8876, 0.6575], ["N", "2i", 0.2622, 0.3708, 0.8604], ["N", "2i", 0.3873, 0.4552, 0.6602], ["H", "2i", 0.0849, 0.753, 0.6487], ["H", "2i", 0.2318, 0.8358, 0.431], ["H", "2i", 0.2266, 0.4057, 0.9718], ["H", "2i", 0.3344, 0.8542, 0.0678], ["H", "2i", 0.368, 0.0404, 0.2331], ["H", "2i", 0.45, 0.5642, 0.6277]], "relaxed_in": "r²SCAN+rVV10", "starting_structure": "a measured one from the Crystallography Open Database"}, "ground_state": {"method": "r²SCAN+rVV10", "program": "our DFT code", "energy_above_hull_meV_per_atom": 288, "magnetic_order": "none"}, "notes_on_the_results": {"notes": ["The remaining notes are on the crystal's structure and ground state.", "Its volume ends 6% smaller than in the measured structure from which it began. The calculation leaves out thermal and zero-point expansion."]}, "run_times": {"this_property": ["Our DFT code, r²SCAN+rVV10 single point with Bader charges (45 atoms, 96 k-points): 29 s on 16 vCPUs (AMD EPYC)."]}}